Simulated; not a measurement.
{"formula": "Pt5GaAl2", "space_group": "Pbam", "property": "optical response and colour of a metal", "method": {"name": "r²SCAN", "program": "dft", "known_error": "In our tests on 21 metals, its reflectance near 633 nm missed the measured one by 4 percentage points in the median, but by 19 to 28 in copper, TiN and AuAl₂, and in an earlier test by 38 in VN."}, "notes": ["The spectrum is that of independent particles, without local fields or spin–orbit coupling. The free electrons' damping isn't calculated, but taken as 0.1 eV. The transitions between bands are smeared by 0.1 eV, and their lifetimes, which would smooth peaks and dips, are left out.", "A reflectance is a flat surface's at normal incidence, and the colour is that of its mirror reflection in daylight. They and ε are means over polarisations. The film is free-standing and has that mean ε, and the sunlight is AM1.5G. The sphere is far smaller than the wavelength, and a value for a range is a mean over photon energy.", "The lowest plasmon is taken as the first energy at which ε₁ rises through zero with an ε₂ under 2, or under 5 if that zero is sharp. The strongest peak of energy loss can lie far higher. Over 8 eV ε₁ often grazes zero, so the plasmon can be many eV wide, and another zero could have counted. Its energy hasn't been tested against measurement."], "values": {"unscreened_plasma_energy_of_free_electrons_eV": 3.79, "least_unscreened_plasma_energy_over_polarisations_eV": 3.32, "polarisation_of_plasmon_and_onset": "along b", "lowest_plasmon_eV": 18.84, "interband_onset_eV": null, "reflectance_percent": {"450 nm": 54, "550 nm": 59, "633 nm": 61, "650 nm": 61}, "permittivity_at_633_nm": {"ε1": -1.0, "ε2": 29}, "interband_ε2": {"0.5 eV": 24, "0.75 eV": 23, "1 eV": 29, "1.25 eV": 35, "1.5 eV": 37, "2 eV": 28, "3 eV": 13, "5 eV": 7.4}, "plasmonic_quality_−ε1/ε2_at_633_nm": 0.04, "colour_CIELAB": {"L*": 82, "a*": -1, "b*": 5, "C*": 5}, "sunlight_absorbed_by_an_opaque_piece_percent": 42, "daylight_through_a_10_nm_film_percent": 18, "width_of_hyperbolic_range_eV": 0.0, "absorption_of_a_small_sphere_in_water_um2_per_um3": {"400 to 700 nm": 14, "700 to 1350 nm": 3.3}, "mean_interband_ε2_from_800_to_2500_nm": 30}, "structure": {"cell": {"a": 5.476, "b": 10.804, "c": 3.956}, "sites": [["Pt", "2a", 0, 0, 0], ["Pt", "4g", 0.0668, 0.2668, 0], ["Pt", "4h", 0.2112, 0.6083, 0.5], ["Ga", "2c", 0, 0.5, 0], ["Al", "4h", 0.1807, 0.8591, 0.5]], "relaxed_in": "r²SCAN", "starting_structure": "a calculated one from the Alexandria database"}, "ground_state": {"method": "r²SCAN", "program": "dft", "energy_above_hull_meV_per_atom": 21, "magnetic_order": "none"}, "notes_on_the_results": {"notes": ["The free electrons' plasma energy is 3.79 eV (3.5 along a, 4.4 along b and 3.3 along c). The plasmon is given for light polarised along b, where the crystal conducts best. That polarisation's ε₁ first rises through zero at 0.77 eV, but with an ε₂ of 37 that is too damped to count as a plasmon. The lowest zero that is sharp, or has little loss, is the plasmon at 18.84 eV.", "Up to 8 eV, the mean ε₂ of the transitions between bands has a local peak of 37 at 1.5 eV. For light polarised along b, the ε₂ of the transitions between bands is already over 1 at 0.3 eV, the lowest energy that is looked at, so no onset is given. A clear window, in which it stays under 1 just above the plasmon, is looked for only where the plasmon lies under 5 eV.", "At 633 nm, by axis, ε is 2.6 + 28i along a, −9.0 + 28i along b and 3.3 + 31i along c. Depending on the polarisation, it reflects 58% along a, 65% along b and 59% along c, a contrast of 8 points by the unrounded values.", "The absorption of a small sphere of it in water has no strong, clear peak between 0.5 and 5 eV, but rises to 55 μm² per μm³ by 5 eV. The sphere's plasmon needs ε₁ near −3.5 and a small ε₂.", "From 1.65 eV to 2.44 eV, ε₁ is negative for one polarisation and positive for another, and that is the widest of several such stretches. But to count as hyperbolic it has to be larger in size than ε₂ in both, and no such range is 0.05 eV wide. Within that stretch it comes nearest at 1.81 eV, where ε is 5.6 + 31i along a, −6.2 + 34i along b and 2.4 + 31i along c."]}, "run_times": {"this_property": ["r²SCAN single point with independent-particle optics (16 atoms, 252 k-points, 126-point k-mesh for the optics, 234 bands, k·p interpolation between the k-points): 1.8 min on 4 vCPUs (AMD EPYC)."]}}